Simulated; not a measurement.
{"material": "amorphous As₂₂Ge₅Se₅₁S₂₂", "family": "infrared chalcogenide glasses", "design": {"base": "Se", "second": "Ge", "second_percent": 5, "third": "S", "third_percent": 22, "fourth": "As", "fourth_percent": 22}, "nominal_atomic_percent": {"As": 22.0, "Ge": 5.0, "S": 22.0, "Se": 51.0}, "method": "A learned potential (a NEP) cooled 6 melts of about 100 atoms (starting temperature 1200 K) at 0.7 K/ps, under 0.3 GPa, and another, PET-MAD, annealed them. r²SCAN+rVV10 then relaxed each glass's atoms and volume at 0 K. The melts were cooled under a load, which was chosen to bring six trial glasses near their measured densities. So fast a quench leaves more disorder than a real glass has, and the composition may really crystallise or unmix. The cells were relaxed in r²SCAN+rVV10 at one k-point, without spin, first by VASP and then more tightly by our DFT code, which moved a cell's atoms by up to 1.29 Å. The density, the neighbours, the spectrum and HSE06's levels are our DFT code's, of the cells as it left them. The moduli, the formation energy and any dielectric constant are VASP's, of the cells as VASP had left them. A cell counts as relaxed if no force is over 0.15 eV/Å. A learned potential proposes how the ions follow a strain or a field, and directions in which it slides are pinned. That can leave one cell's modulus a fifth too high. The moduli are Voigt's averages, an upper bound. Neighbours are counted within 0.4 Å of the sum of their covalent radii but not across four-membered rings, and their means are over the atoms. The mean bond length averages each kind of bond's median. The formation energy is from the elements' crystals and molecules, whose runs had their own cutoff and k-meshes, with no correction. The electrons' responses are plain r²SCAN's. The spectrum is our DFT code's, of independent electrons on a 2×2×2 mesh, with the empty bands raised by HSE06's shift. Tauc's line is fitted where α is 100,000 to 400,000 per cm. The index is at 1550 nm, from that spectrum alone. The index leaves out the defects' absorption, below the Tauc gap or under 0.25 eV in r²SCAN. From that cut up to the foot of the range of Tauc's fit, or to 0.2 eV above the cut if that is higher, ε₂ is capped by a curve of Tauc's form, (1 − cut/E)², which is scaled to meet the spectrum there, so that ε₂ falls to zero with no step. That shape is a choice. The index's standard error holds the cut and the cap still. A nearly gapless cell's index can be a fifth from the others'.", "check_against_measurements": {"summary": "Against measurements on chalcogenide films and glasses, this method's mean error, and its root-mean-square error in a change, were: density 3% low and 4% (32 cases, and 1 with no value); Young's modulus 14% low and 20% (32 cases); index 7% high and 11% (18 cases); dielectric constant κ 4% high and 24% (8 cases, and 2 with no value); Tauc gap 22% low and 29% (27 cases). Over amorphous materials of all sorts, they were 1% high and 2% for 50 bond lengths, and 1% high and 13% for 53 coordination numbers. Between like materials the Tauc gap did no better than predicting no change. There were too few cases to judge dielectric constant κ. No formation energy or thermal conductivity was compared. The check didn't have the cap on the spectrum, or our DFT code's relaxation, spectra and levels, so the errors with those are untested.", "properties": {"density": {"bar": "met", "least_change_taken_as_resolved": "10%"}, "Young's modulus": {"bar": "missed, with an error in a change of 20%, against a bar of 13% and 44% for predicting no change", "least_change_taken_as_resolved": "22%"}, "refractive index": {"bar": "missed, with an error in a change of 11%, against a bar of 3.5% and 22% for predicting no change", "least_change_taken_as_resolved": "13%"}, "mean bond length": {"bar": "missed, with an error in a change of 2.7% among films, against a bar of 2% and 22% for predicting no change", "least_change_taken_as_resolved": "4%"}, "mean coordination number": {"bar": "missed, with an error in a change of 13% (15% among films), against a bar of 10% and 69% for predicting no change", "least_change_taken_as_resolved": "17%"}}, "failed": {"Tauc gap, between like materials": "an error in a change of 29%, against a bar of 9% and 24% for predicting no change"}}, "density_g_per_cm3": {"mean": 3.819, "standard_error": 0.014, "cells": 6}, "youngs_modulus_gpa": null, "refractive_index": {"mean": 2.517, "standard_error": 0.015, "cells": 6}, "static_dielectric_constant": {"mean": 7.848, "standard_error": 0.269, "cells": 3}, "tauc_gap_ev": {"mean": 1.815, "standard_error": 0.031, "cells": 6}, "mean_coordination": {"mean": 2.327, "standard_error": 0.007, "cells": 6}, "mean_bond_length_angstrom": {"mean": 2.344, "standard_error": 0.001, "cells": 6}, "formation_energy_ev_per_atom": {"mean": -0.032, "standard_error": 0.004, "cells": 6}, "reuss_lower_bound_on_youngs_modulus_gpa": null, "neighbours": {"As": {"As": {"number": 0.03, "median_distance_angstrom": 2.542}, "S": {"number": 0.992, "median_distance_angstrom": 2.282}, "Se": {"number": 1.977, "median_distance_angstrom": 2.424}}, "Ge": {"S": {"number": 1.567, "median_distance_angstrom": 2.238}, "Se": {"number": 2.433, "median_distance_angstrom": 2.366}}, "S": {"As": {"number": 0.992, "median_distance_angstrom": 2.282}, "Ge": {"number": 0.356, "median_distance_angstrom": 2.238}, "S": {"number": 0.197, "median_distance_angstrom": 2.051}, "Se": {"number": 0.455, "median_distance_angstrom": 2.215}}, "Se": {"As": {"number": 0.853, "median_distance_angstrom": 2.424}, "Ge": {"number": 0.239, "median_distance_angstrom": 2.366}, "S": {"number": 0.196, "median_distance_angstrom": 2.215}, "Se": {"number": 0.725, "median_distance_angstrom": 2.36}}}, "spectrum": {"note": "Near and below the gap it includes the defect states that so fast a quench leaves. There one cell's transition can dominate, and so coarse a mesh can exaggerate it.", "photon_energy_ev": [0.8, 1.3, 1.8, 2.3, 2.8, 3.3, 3.8, 4.3, 4.8], "epsilon_2": [0.0, 0.017, 0.271, 1.292, 3.46, 5.618, 7.101, 7.746, 7.646]}, "each_cells_hse06_gap_between_levels_at_gamma_ev": [1.983, 1.844, 1.921, 1.124, 1.898, 1.941], "hse06_shift_of_the_spectrum_ev": 0.586, "each_cells_refractive_index": [2.455, 2.505, 2.506, 2.558, 2.553, 2.522], "notes_on_the_results": {"why_null": "Values of youngs_modulus_gpa and reuss_lower_bound_on_youngs_modulus_gpa that aren't known to be sound are left out.", "remarks": ["Cell 3 gave no elastic constants. They came out unstable, which this method's noise can cause.", "Cell 4 gave no response to a field. As VASP had left it, its gap in r²SCAN is under 0.25 eV, which is too narrow for a finite field.", "HSE06's highest filled and lowest empty levels at Γ may be a defect's.", "HSE06's shift is how much further apart it puts the six levels on each side of the gap, on average, than r²SCAN does.", "Tauc's line is fitted to the cells' mean r²SCAN spectrum of independent electrons, raised by HSE06's shift, where α is 100,000 to 400,000 cm⁻¹.", "The cells that have a spectrum have a mean density of 3.819 g/cm³.", "The index depends on the place and the shape of its cut. With a linear ramp from 0.2 eV below the cut to 0.2 eV above it, in place of the cap, it would be 2.525."]}, "run_times": ["melt and quench on a learned NEP in LAMMPS, and an anneal on PET-MAD-S 1.6, 6 runs (100 atoms): 1,164 to 1,824 s each on 4 vCPUs (AMD EPYC).", "r²SCAN+rVV10 relaxation in our DFT code, 6 runs (100 atoms): 64 to 368 s each on 8 vCPUs (AMD EPYC, Intel Xeon).", "r²SCAN optical spectrum and HSE06 levels in our DFT code, 6 runs (100 atoms): 103 to 138 s each on 16 vCPUs (AMD EPYC)."]}